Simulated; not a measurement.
{"formula": "C11H19NO6", "space_group": "P-1", "property": "relaxed structure and formation energy", "method": {"name": "r²SCAN+rVV10", "program": "dft", "known_error": "On molecular and organic crystals with hydrogen in our tests, none with a Hubbard U, it put 14 formation energies 0.1 eV per atom below their measured enthalpies, and made volumes 5% too small, on average. Its competing phases and elements may have used any of our builds. Put on one zero, their energies agreed within 0.13 meV per atom in nine of ten, but about one magnetic run in fifty ended in another state."}, "notes": ["The hull is built from a list of measured and predicted phases of these elements, in the same method. Most of those were relaxed by a learned potential and then loosely by DFT, which in a few left the potential's cell as it was.", "The formation energy leaves out zero-point energy, which matters with so much hydrogen, and in our tests those of compounds rich in N–H bonds lay 0.06 to 0.19 eV per atom below their measured enthalpies.", "The cohesive energy is relative to free atoms, and not to free molecules.", "An organic compound can lie far above the hull and still keep, since its bonds change only over high barriers.", "The groups are judged by their atoms' distances, and leave out bonds to metals.", "A label such as C1 counts that element's sites, in the structure's order.", "The formation energy is relative to graphite, H₂ molecules, O₂ molecules and N₂ molecules.", "Our list of phases has no other structure of this formula, so none was compared.", "In a crystal of molecules, the gap in r²SCAN+rVV10 was typically 35 to 45% narrower than by G₀W₀ in our tests."], "structure": {"cell": {"a": 7.445, "b": 8.403, "c": 9.484, "alpha": 91.47, "beta": 94.13, "gamma": 96.94}, "sites": [["C", "2i", 0.1241, 0.1499, 0.3057], ["C", "2i", 0.1764, 0.3253, 0.8063], ["C", "2i", 0.2004, 0.0111, 0.3772], ["C", "2i", 0.213, 0.1531, 0.8221], ["C", "2i", 0.2224, 0.6006, 0.9253], ["C", "2i", 0.2275, 0.5732, 0.6638], ["C", "2i", 0.2515, 0.4254, 0.9398], ["C", "2i", 0.253, 0.3949, 0.6731], ["C", "2i", 0.2808, 0.7013, 0.0608], ["C", "2i", 0.2998, 0.6398, 0.5306], ["C", "2i", 0.3101, 0.67, 0.7958], ["H", "2i", -0.0064, 0.1647, 0.3464], ["H", "2i", 0.028, 0.3237, 0.7979], ["H", "2i", 0.0755, 0.6076, 0.9084], ["H", "2i", 0.0808, 0.5794, 0.6525], ["H", "2i", 0.1019, 0.1282, 0.1914], ["H", "2i", 0.1082, 0.8998, 0.3592], ["H", "2i", 0.1901, 0.3757, 0.0323], ["H", "2i", 0.1873, 0.3284, 0.5792], ["H", "2i", 0.2046, -0.013, 0.9612], ["H", "2i", 0.215, 0.2614, 0.3271], ["H", "2i", 0.2261, 0.0341, 0.4911], ["H", "2i", 0.2663, 0.6102, 0.3245], ["H", "2i", 0.2906, 0.7961, 0.7867], ["H", "2i", 0.3544, 0.9435, 0.213], ["H", "2i", 0.397, 0.4174, 0.9557], ["H", "2i", 0.3975, 0.3816, 0.6761], ["H", "2i", 0.4298, 0.8927, 0.3734], ["H", "2i", 0.4567, 0.6629, 0.8079], ["H", "2i", 0.4668, 0.084, 0.3338], ["O", "2i", 0.1643, 0.0952, 0.9435], ["O", "2i", 0.2145, 0.5694, 0.415], ["O", "2i", 0.2797, 0.076, 0.733], ["O", "2i", 0.2865, 0.8521, 0.055], ["O", "2i", 0.3173, 0.6297, 0.1721], ["O", "2i", 0.4249, 0.7494, 0.5285], ["N", "2i", 0.3749, 0.9826, 0.32]], "relaxed_in": "r²SCAN+rVV10", "before_relaxation": {"source": "a measured one from the Crystallography Open Database", "space_group": "P-1", "cell": {"a": 7.668, "b": 8.474, "c": 9.516, "alpha": 91.74, "beta": 94.44, "gamma": 97.24}, "sites": [["C", "2i", 0.1381, 0.153, 0.2997], ["C", "2i", 0.1815, 0.3258, 0.8042], ["C", "2i", 0.2091, 0.0147, 0.3706], ["C", "2i", 0.2193, 0.1553, 0.819], ["C", "2i", 0.2206, 0.6002, 0.9227], ["C", "2i", 0.2275, 0.5711, 0.6613], ["C", "2i", 0.2511, 0.4271, 0.9379], ["C", "2i", 0.2578, 0.396, 0.6725], ["C", "2i", 0.2778, 0.7017, 0.0578], ["C", "2i", 0.2989, 0.6387, 0.5293], ["C", "2i", 0.3044, 0.6697, 0.7939], ["H", "2i", 0.0257, 0.1696, 0.3367], ["H", "2i", 0.0506, 0.3245, 0.7925], ["H", "2i", 0.0905, 0.6004, 0.9046], ["H", "2i", 0.0972, 0.5743, 0.6531], ["H", "2i", 0.1196, 0.13, 0.1977], ["H", "2i", 0.1213, 0.9184, 0.3547], ["H", "2i", 0.1907, 0.3835, 0.0192], ["H", "2i", 0.2009, 0.3342, 0.5876], ["H", "2i", 0.216, 0.005, 0.954], ["H", "2i", 0.2229, 0.2493, 0.3186], ["H", "2i", 0.2288, 0.0385, 0.4735], ["H", "2i", 0.261, 0.601, 0.34], ["H", "2i", 0.2811, 0.7813, 0.7847], ["H", "2i", 0.362, 0.952, 0.222], ["H", "2i", 0.3789, 0.4216, 0.9569], ["H", "2i", 0.3858, 0.3884, 0.6768], ["H", "2i", 0.421, 0.904, 0.362], ["H", "2i", 0.4337, 0.6689, 0.8055], ["H", "2i", 0.456, 0.07, 0.324], ["O", "2i", 0.1756, 0.0985, 0.9409], ["O", "2i", 0.2186, 0.5644, 0.4141], ["O", "2i", 0.2786, 0.0784, 0.7297], ["O", "2i", 0.2875, 0.8504, 0.0503], ["O", "2i", 0.309, 0.6329, 0.1692], ["O", "2i", 0.4152, 0.7501, 0.5275], ["N", "2i", 0.3773, 0.9835, 0.3145]]}}, "values": {"formation_energy_eV_per_atom": -0.499, "energy_above_hull_meV_per_atom": 96, "cohesive_energy_eV_per_atom": 4.58, "band_gap_eV": 5.14, "gap_is_direct": true, "least_direct_gap_eV": 5.14, "density_g_per_cm3": 1.48, "volume_Å3_per_atom": 7.93, "magnetic_order": "none", "covalent_groups_of_non_metals_per_formula_unit": {"C2H8N": 1, "C9H11O6": 1}, "dimensions_of_bonding": 0, "is_polar": false, "nearest_neighbours_Å": {"H–O": 1.01, "H–N": 1.03, "C–H": 1.09, "C–O": 1.22}, "neighbours": {"C1": "3 H at 1.09 Å and 1 C at 1.51 Å", "C2, C5 and C6": "1 H at 1.10 Å and 3 C at 1.50 to 1.54 Å", "C3": "2 H at 1.09 Å (108° apart), 1 N at 1.49 Å and 1 C at 1.51 Å (N–C–C 111°)", "C4, C9 and C10": "2 O at 1.22 to 1.32 Å (123 to 124° apart) and 1 C at 1.50 to 1.53 Å", "C7, C8 and C11": "2 H at 1.09 to 1.10 Å (107 to 108° apart) and 2 C at 1.52 to 1.54 Å (C–C–C 109 to 111°)", "H1, H2, H3, H4, H5, H6, H7, H8, H10, H11, H13, H15, H16 and H18": "1 C at 1.09 to 1.10 Å", "H9 and H12": "1 O at 1.01 to 1.02 Å, facing 1 O at 1.53 to 1.61 Å (O–H···O 155 to 165°)", "H14": "1 N at 1.05 Å, facing 1 O at 1.68 Å (N–H···O 168°)", "H17 and H19": "1 N at 1.03 Å, facing 1 O at 1.92 to 1.95 Å (N–H···O 144 to 149°)", "O1 and O2": "1 H at 1.01 to 1.02 Å and 1 C at 1.32 Å", "O3, O4, O5 and O6": "1 C at 1.22 to 1.27 Å", "N": "3 H (2 at 1.03 and 1 at 1.05 Å) and 1 C at 1.49 Å"}, "lowest_mixture_of_other_formulas": [{"formula": "H2O", "space_group": "R-3", "share_of_atoms": 0.405, "formation_energy_eV_per_atom": -1.067, "structure_is_from": "the Materials Project"}, {"formula": "C", "share_of_atoms": 0.27}, {"formula": "NH3·H2O", "space_group": "Pbca", "share_of_atoms": 0.189, "formation_energy_eV_per_atom": -0.675}, {"formula": "CH4", "space_group": "I-43m", "share_of_atoms": 0.135, "formation_energy_eV_per_atom": -0.258, "structure_is_from": "the Materials Project"}], "energy_above_that_mixture_meV_per_atom": 96}, "measured": ["Measured at 100 K: a = 7.668 Å, b = 8.474 Å, c = 9.516 Å, α = 91.74°, β = 94.44° and γ = 97.24° (Bhogala et al., Crystal Growth & Design, 2005; COD 4505089). The relaxed volume is 3.9% smaller. In the measured cell, the relaxed fractional coordinates put every atom but H within 0.13 Å of its measured place, and every H within 0.27 Å. A measured place of H is often rough, above all where it was found with X-rays, which hardly see H and put it too near the atom that it is bonded to."], "notes_on_the_results": {"notes": ["DFT reaches this structure both by itself and after a learned potential has taken the relaxation's first steps. No distortion of lower symmetry was looked for, except any that an order of spins or orbitals brings, so the crystal may be unstable against one.", "The strongest bonds, judged by their lengths, form separate C₉H₁₁O₆ and C₂H₈N groups, and the shortest contact between those is H–O at 1.53 Å. That joins two of one kind of part, and not parts of different kinds. Between atoms other than H it is O–O at 2.52 Å.", "No moments survive from a start with parallel spins.", "The band gap is direct, at Γ. The conduction bands are as low at a point near k = (0.17, −0.4, 0.01), to within 0.01 eV. Here k is in the reciprocal axes of the conventional cell."]}, "run_times": {"relaxation_and_ground_state": ["The learned potential PET-MAD, first guess at the structure, which DFT may not use (74 atoms): 26 s on 4 vCPUs (Intel Xeon).", "r²SCAN+rVV10 single point, 2 runs (74 atoms, spin-polarised): 9 s (20 k-points) and 14 s (18 k-points) on 16 vCPUs.", "r²SCAN+rVV10 relaxation, 5 runs (74 atoms): from 6 s (20 k-points, 2 steps) to 2.0 min (18 k-points, 14 steps) on 16 vCPUs, summing to 3.0 min.", "r²SCAN+rVV10 single point with band energies, 3 runs (74 atoms, 20 k-points): from 9 s (bands at 30 k-points) to 18 s (bands at 95 k-points) on 16 vCPUs (AMD EPYC), summing to 41 s.", "Together these used 68 vCPU-minutes."]}}